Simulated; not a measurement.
{"formula": "C3H6N4O5", "space_group": "P2_1/c", "property": "band gap", "method": {"name": "HSE06, without phonons or spin–orbit coupling, but for the values that name the coupling", "program": "dft", "known_error": "In our tests on crystals of molecules or rare-gas atoms, HSE06's gap was 2 to 4.6 eV narrower than our G₀W₀'s and 3.8 narrower than one measured band gap, though 0.3 above one edge of absorption."}, "notes": ["HSE06's band edges were sought on its k-mesh, at points where the ground state's bands lie at or near their edges, and where its own levels pointed to a narrower gap. So a place that symmetry doesn't fix is usually taken from those bands, and is only rough.", "Coordinates of k are in the reciprocal axes of the conventional cell."], "values": {"band_gap_eV": 5.18, "gap_type": "indirect, but nearly direct", "valence_top_at": "near k = (0.18, 0, 0.11)", "conduction_bottom_at": "Γ", "least_direct_gap_eV": 5.19, "least_direct_gap_at": "Γ", "band_gap_with_spin_orbit_eV": 5.18}, "structure": {"cell": {"a": 5.736, "b": 16.766, "c": 7.199, "beta": 114.67}, "sites": [["C", "4e", 0.0724, 0.0642, 0.3298], ["C", "4e", 0.272, 0.195, 0.3871], ["C", "4e", 0.3429, 0.0998, 0.6638], ["H", "4e", 0.013, 0.0144, 0.2246], ["H", "4e", 0.0911, 0.5901, 0.1507], ["H", "4e", 0.1075, 0.2226, 0.4], ["H", "4e", 0.1795, 0.1232, 0.6879], ["H", "4e", 0.3696, 0.2374, 0.331], ["H", "4e", 0.4893, 0.0771, 0.805], ["O", "4e", 0.1558, 0.631, 0.7078], ["O", "4e", 0.22, 0.7159, 0.9525], ["O", "4e", 0.2627, 0.0371, 0.5188], ["O", "4e", 0.2854, 0.0366, 0.0736], ["O", "4e", 0.4642, 0.1533, 0.1225], ["N", "4e", 0.1747, 0.1277, 0.2479], ["N", "4e", 0.2954, 0.6703, 0.8559], ["N", "4e", 0.3206, 0.1038, 0.1445], ["N", "4e", 0.4436, 0.1667, 0.5901]], "relaxed_in": "r²SCAN+rVV10", "starting_structure": "a measured one from the Crystallography Open Database"}, "ground_state": {"method": "r²SCAN+rVV10", "program": "dft", "energy_above_hull_meV_per_atom": 612, "band_gap_eV": 3.93, "magnetic_order": "none"}, "notes_on_the_results": {"notes": ["At their nearest, the two edges' k-points lie 0.28 Å⁻¹ apart.", "Spin–orbit coupling doesn't change the gap in r²SCAN on this structure, and so is taken not to change HSE06's."]}, "run_times": {"this_property": ["HSE06 single point with band energies (72 atoms, 10 k-points, bands at 8 k-points): 48 s on 16 vCPUs (Intel Xeon).", "r²SCAN single point, 2 runs (72 atoms): 12 s (16 k-points) and 31 s (84 k-points) on 16 vCPUs (Intel Xeon).", "r²SCAN single point with band energies, 2 runs (72 atoms, 16 k-points): 24 s (bands at 58 k-points) and 24 s (bands at 26 k-points) on 16 vCPUs (Intel Xeon).", "r²SCAN+SOC single point with band energies (72 atoms, 16 k-points, with a search for the band edges over many further k-points): 93 s on 16 vCPUs (Intel Xeon).", "Together these used 62 vCPU-minutes.", "Of these, the runs added for a study of the band edges with spin–orbit coupling (methods run: r²SCAN, r²SCAN+SOC) used 49 vCPU-minutes.", "A calculation may also rest on runs that weren't added for it."]}}